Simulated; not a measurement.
{"formula": "TbIr2Si2", "space_group": "I4/mmm", "property": "plasma frequency and Fermi velocity", "method": {"name": "r²SCAN", "program": "Our DFT code and BoltzTraP2 26.3.1", "known_error": "In our tests on 28 metals, its plasma frequencies missed the measured ones by 13% in the median and were mostly too high, most of all in the magnets Fe and FeSn, at 1.7 and 2.6 times the measured."}, "notes": ["BoltzTraP2 interpolated the bands from 264 irreducible k-points. The sums over the Fermi surface are at 300 K, without spin–orbit coupling. The plasma frequency is Drude's, unscreened. All electrons are taken to have one mean free path λ, which isn't calculated. Correlations that make electrons heavier are left out.", "The remaining notes are on the crystal's structure and ground state.", "Tb is calculated as trivalent, with its 4f electrons held in the core, so their moment and levels are left out. Its PAW file is pslibrary's, regenerated with an added f projector that was set by agreement with VASP.", "The ground state's values with spin–orbit coupling are our DFT code's without it, plus the changes that VASP finds in r²SCAN, since our DFT code can't add it with our PAW files that hold 4f electrons in the core."], "caution": "The crystal's structure or ground state is in some doubt; see the notes after the results.", "values": {"plasma_frequency_eV": 4.5, "rms_fermi_velocity_1e5_m_per_s": 5.75, "resistivity_times_mean_free_path_1e-16_ohm_m2": 16.4, "lowest_plasma_frequency_eV": 3.89, "highest_plasma_frequency_eV": 5.52, "resistivity_times_mean_free_path_along_best_axis_1e-16_ohm_m2": 11.8, "resistivity_times_mean_free_path_along_worst_axis_1e-16_ohm_m2": 20.4}, "structure": {"cell": {"a": 4.063, "c": 9.941}, "sites": [["Tb", "2a", 0, 0, 0], ["Ir", "4d", 0, 0.5, 0.25], ["Si", "4e", 0, 0, 0.3777]], "relaxed_in": "r²SCAN", "starting_structure": "a measured one from the Crystallography Open Database"}, "ground_state": {"method": "r²SCAN", "program": "our DFT code", "energy_above_hull_meV_per_atom": 0, "magnetic_order_without_4f_moments": "none"}, "notes_on_the_results": {"notes": ["The plasma frequency is 3.89 eV in the ab plane and 5.52 along c, with a root mean square of 4.50. On their own k-mesh, these sums have 0.38 states per eV and atom at the Fermi level.", "The resistivity times λ is 20.4 × 10⁻¹⁶ Ω m² in the ab plane and 11.8 along c, with a harmonic mean of 16.4.", "The remaining notes are on the crystal's structure and ground state.", "Learned potentials relaxed some other structures of this formula and put them higher, and DFT didn't calculate them, so one may still be lower."]}, "run_times": {"this_property": ["Our DFT code, r²SCAN single point with band energies, 3 runs (5 atoms, 512 k-points): from 9 s (bands at 89 k-points) to 17 s (bands at 320 k-points) on 4 vCPUs (AMD EPYC), summing to 38 s.", "BoltzTraP2, band interpolation and Boltzmann transport, 2 runs (5 atoms, 3 bands): 10 s (89 irreducible k-points) and 10 s (264 irreducible k-points) on 4 vCPUs (AMD EPYC).", "Together these used 3.9 vCPU-minutes."]}}